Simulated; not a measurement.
{"formula": "CaNb2O6", "space_group": "Pbam", "property": "relaxed structure and formation energy", "method": {"name": "r²SCAN", "program": "dft", "known_error": "On oxides and halides in our tests, it missed measured formation enthalpies by 0.07 eV per atom and volumes by 1% on average. Its competing phases and elements may have used one too. Put on one zero, their energies agreed within 0.13 meV per atom in nine of ten, but about one magnetic run in fifty ended in another state."}, "notes": ["A learned potential took the relaxation's first steps, and DFT finished it. No distortion of lower symmetry was looked for, except any that an order of spins or orbitals brings, so the crystal may be unstable against one.", "The hull is built from a list of measured and predicted phases of these elements, in the same method. Most of those were relaxed by a learned potential and then loosely by DFT, which in a few left the potential's cell as it was.", "In our tests the cohesive energies of 22 transition metals missed by 0.4 eV per atom on average, and a compound carries its elements' errors in proportion.", "A label such as O1 counts that element's sites, in the structure's order.", "The formation energy is relative to fcc Ca, bcc Nb and O₂ molecules.", "In a wide-gap oxide of Ti, V, Nb, Ta, Mo or W, the gap in r²SCAN is typically 0 to 15% below the measured edge of absorption, by our tests."], "values": {"formation_energy_eV_per_atom": -3.067, "energy_above_hull_meV_per_atom": 61, "cohesive_energy_eV_per_atom": 6.62, "band_gap_eV": 3.16, "gap_is_direct": false, "least_direct_gap_eV": 3.55, "density_g_per_cm3": 4.54, "volume_Å3_per_atom": 13.08, "magnetic_order": "none", "dimensions_of_bonding": 3, "is_polar": false, "nearest_neighbours_Å": {"Nb–O": 1.84, "Ca–O": 2.44}, "neighbours": {"Ca": "10 O (4 at 2.44, 2 at 2.55 and 4 at 3.09 Å) [2 more O at 3.66 Å]", "Nb": "6 O at 1.84 to 2.28 Å [NbO₆ octahedron, uneven bonds, angles 79 to 102°]", "O1": "2 Nb at 1.95 Å (153° apart) and 1 Ca at 2.55 Å", "O2": "2 Nb at 1.84 and 2.10 Å (138° apart) and 2 Ca at 3.09 Å", "O3": "2 Nb at 1.91 and 2.28 Å and 2 Ca at 2.44 Å"}, "shortest_distances_of_other_pairs_Å": {"Nb–Nb": 3.22, "Ca–Nb": 3.55, "Ca–Ca": 3.79}, "lowest_mixture_of_other_formulas": [{"formula": "CaNb4O11", "space_group": "P6_322", "share_of_atoms": 0.593, "formation_energy_eV_per_atom": -3.021, "structure_is_by_analogy": true}, {"formula": "Ca2Nb2O7", "space_group": "P2_1", "share_of_atoms": 0.407, "formation_energy_eV_per_atom": -3.2, "structure_is_from": "the Materials Project"}], "energy_above_that_mixture_meV_per_atom": 27}, "measured": ["Measured on CaNb2O6 (Pbcn): density 4.72 g/cm³.", "Measured on CaNb2O6 (orthorhombic, Pbcn): density 4.78 g/cm³ (single crystal, X-ray density, X-ray diffraction).", "Measured on CaNb2O6 (orthorhombic, Pbcn): density 4.7 g/cm³ (single crystal, directly measured, not X-ray, direct density measurement).", "Measured on CaNb2O6 (Pbcn): formation enthalpy -2664 kJ/mol (powder, 298.15 K).", "Measured on CaNb2O6 (Pbcn): formation enthalpy -3.0807 eV/atom (298 K).", "Measured on CaNb2O6 (Pbcn): formation enthalpy -3.068 eV/atom (powder, 298.15 K).", "Measured on CaNb2O6 (Pbcn): volume 12.41 Å³/atom (diffraction)."], "structure": {"cell": {"a": 5.53, "b": 11.225, "c": 3.792}, "sites": [["Ca", "2a", 0, 0, 0], ["Nb", "4h", 0.0399, 0.3578, 0.5], ["O", "4g", 0.1126, 0.3764, 0], ["O", "4h", 0.1068, 0.7888, 0.5], ["O", "4h", 0.2322, 0.5375, 0.5]], "relaxed_in": "r²SCAN", "before_relaxation": {"source": "a guess, made by putting other elements into another crystal's structure, and relaxing or resizing it with learned potentials", "space_group": "Pbam", "cell": {"a": 5.529, "b": 11.195, "c": 3.79}, "sites": [["Ca", "2a", 0, 0, 0], ["Nb", "4h", 0.0371, 0.3573, 0.5], ["O", "4g", 0.1068, 0.3762, 0], ["O", "4h", 0.109, 0.79, 0.5], ["O", "4h", 0.2336, 0.5371, 0.5]]}}, "notes_on_the_results": {"notes": ["Through its 10 O, Ca shares faces with 2 Ca and 4 Nb, and corners with 8 Nb. Through its 6 O, Nb shares faces with 2 Ca, an edge with 1 Nb, and corners with 4 Ca and 4 Nb (Nb–O–Nb 138 to 153°).", "The crystal lies 61 meV per atom above another structure of this formula, a measured one (COD 9000191) in space group Pbcn. That structure has a formation energy of −3.127 eV per atom and 12.6 Å³ per atom, and is listed with 36 atoms in its primitive cell. On its own mesh of k-points, that structure's gap is 4.2 eV in r²SCAN.", "The relaxed crystal is itself among the listed phases, one built by analogy with a form of BaNb₂O₆.", "No moments survive from a start with parallel spins.", "The band gap is indirect, from a point near k = (0.23, 0, 0.5) to Γ. The least direct gap lies at Γ. Here k is in the reciprocal axes of the conventional cell."]}, "run_times": {"relaxation_and_ground_state": ["The learned potential PET-MAD, first guess at the structure, which DFT may not use (18 atoms): 11 s on 4 vCPUs (AMD EPYC).", "r²SCAN single point, 2 runs (18 atoms): 15 s (36 k-points, spin-polarised) and 18 s (180 k-points) on 4 vCPUs (AMD EPYC).", "r²SCAN relaxation (18 atoms, 36 k-points, 6 steps): 13 s on 4 vCPUs (AMD EPYC).", "r²SCAN single point with band energies (18 atoms, 40 k-points, bands at 81 k-points): 13 s on 16 vCPUs (AMD EPYC).", "r²SCAN single point with band energies, 2 runs (18 atoms, 40 k-points): 11 s (bands at 10 k-points) and 14 s (bands at 19 k-points) on 4 vCPUs (AMD EPYC).", "Together these used 8.9 vCPU-minutes."]}}